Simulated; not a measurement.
{"series": "Loss of SMe from M(SMe)2 as a radical, in the gas", "what_changes": "the central atom, M", "about": "These values are gathered from the members' own records, and the series may have further members that aren't given here. A pair of members is compared in the methods that have both. The methods disagree on it if two put it in opposite orders, each by more than any stated margin, and it's otherwise too close to tell if one is within that margin. Signs are counted likewise. A percentage is null where the mean size is within the margin. Agreement between methods doesn't show that they're right.", "quantities": [{"quantity": "the reaction's enthalpy at 298 K, in kJ/mol", "methods_and_checks": ["Single points, in Gaussian bases, on PBE0-D3(BJ) structures, with shared vibrational and spin–orbit terms. CCSD(T) is in a triple-zeta basis, with MP2's correction to quadruple zeta. A member may never have been made. The check that follows covers only the members that are marked as within it. On 36 measured main-group bond enthalpies (nearly all to H, halogens or alkyls, and none of them to Ga or In), ωB97M-V is off by a mean of 10 kJ/mol (3.1%), and passes the marks that were set beforehand."], "members": [{"member": "Mg(SMe)2", "ωB97M-V": 312.5, "PBE0-D3(BJ)": 293.9, "r²SCAN-D4": 293.1, "ωB97M(2)": 300.8, "CCSD(T)": 308.7}, {"member": "Zn(SMe)2", "ωB97M-V": 317.6, "PBE0-D3(BJ)": 309.0, "r²SCAN-D4": 309.6, "ωB97M(2)": 322.2, "CCSD(T)": 327.6}, {"member": "Se(SMe)2", "ωB97M-V": 204.4, "PBE0-D3(BJ)": 206.1, "r²SCAN-D4": 197.9, "ωB97M(2)": 209.5, "CCSD(T)": 204.5}, {"member": "Te(SMe)2", "ωB97M-V": 204.1, "PBE0-D3(BJ)": 207.8, "r²SCAN-D4": 199.4, "ωB97M(2)": 210.4, "CCSD(T)": 206.6}], "agreement": {"margin": 4.0, "all methods": {"on_each_member's_sign": {"agree": 4, "disagree": 0}, "on_each_pair's_order": {"agree": 5, "disagree": 0, "too_close_to_tell": 1}}, "PBE0-D3(BJ) against ωB97M-V": {"on_each_member's_sign": {"agree": 4, "disagree": 0}, "on_each_pair's_order": {"agree": 5, "disagree": 0, "too_close_to_tell": 1}, "mean_difference": -5.45, "mean_absolute_difference_as_percent_of_the_mean_size": 3.1, "mean_absolute_difference_in_changes_between_members_as_percent_of_their_mean_size": 17.2}, "r²SCAN-D4 against ωB97M-V": {"on_each_member's_sign": {"agree": 4, "disagree": 0}, "on_each_pair's_order": {"agree": 5, "disagree": 0, "too_close_to_tell": 1}, "mean_difference": -9.65, "mean_absolute_difference_as_percent_of_the_mean_size": 3.7, "mean_absolute_difference_in_changes_between_members_as_percent_of_their_mean_size": 10.2}, "ωB97M(2) against ωB97M-V": {"on_each_member's_sign": {"agree": 4, "disagree": 0}, "on_each_pair's_order": {"agree": 5, "disagree": 0, "too_close_to_tell": 1}, "mean_difference": 1.07, "mean_absolute_difference_as_percent_of_the_mean_size": 2.7, "mean_absolute_difference_in_changes_between_members_as_percent_of_their_mean_size": 12.1}, "CCSD(T) against ωB97M-V": {"on_each_member's_sign": {"agree": 4, "disagree": 0}, "on_each_pair's_order": {"agree": 5, "disagree": 0, "too_close_to_tell": 1}, "mean_difference": 2.2, "mean_absolute_difference_as_percent_of_the_mean_size": 1.6, "mean_absolute_difference_in_changes_between_members_as_percent_of_their_mean_size": 9.8}}}, {"quantity": "the length of the bond that breaks, in Å", "methods_and_checks": ["Relaxed in PBE0-D3(BJ), in the DFT code. On 33 measured gas-phase bond lengths, PBE0-D3(BJ) is off by a mean of 0.009 Å (0.5%), and passes the marks that were set beforehand."], "members": [{"member": "Mg(SMe)2", "PBE0-D3(BJ)": 2.284}, {"member": "Zn(SMe)2", "PBE0-D3(BJ)": 2.143}, {"member": "Se(SMe)2", "PBE0-D3(BJ)": 2.182}, {"member": "Te(SMe)2", "PBE0-D3(BJ)": 2.368}]}]}